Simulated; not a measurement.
{"formula": "CsKEu2Sb2", "space_group": "P4mm", "property": "band gap", "method": {"name": "HSE06, without phonons or spin–orbit coupling", "program": "our DFT code", "known_error": "In our tests on three rock-salt chalcogenides of divalent europium, HSE06's gap was 1 to 1.5 eV narrower than the measured one, and we have no test on its other compounds."}, "notes": ["With divalent europium this gap depends on the code: VASP's is usually about 0.3 eV narrower than our DFT code's.", "HSE06 with spin–orbit coupling isn't set up here for magnets.", "Spin–orbit coupling, which is left out, may change this gap.", "The remaining notes are on the crystal's structure and ground state.", "r²SCAN can make the volume of a compound of divalent Eu 5% too small.", "r²SCAN puts europium's filled 4f states too high, so the real gap may be much wider than r²SCAN's.", "r²SCAN+rVV10 can choose the wrong magnetic order, or give one to a crystal that really has none."], "caution": "The crystal's structure or ground state is in some doubt; see the notes after the results.", "structure": {"cell": {"a": 5.492, "c": 8.601}, "sites": [["Cs", "1a", 0, 0, 0], ["K", "1b", 0.5, 0.5, 0.2618], ["Eu", "2c", 0.5, 0, 0.6328], ["Sb", "1a", 0, 0, 0.4321], ["Sb", "1b", 0.5, 0.5, 0.8379]], "relaxed_in": "r²SCAN+rVV10", "starting_structure": "a calculated one from the Open Quantum Materials Database"}, "values": {"band_gap_eV": 1.29, "gap_type": "direct", "valence_top_at": "M", "conduction_bottom_at": "M", "least_direct_gap_eV": 1.29, "band_gap_with_spin_orbit_eV": null}, "ground_state": {"method": "r²SCAN+rVV10", "program": "our DFT code", "energy_above_hull_meV_per_atom": 45, "band_gap_eV": 0.11, "band_gap_with_spin_orbit_eV": 0.0, "magnetic_order": "ferromagnetic", "kind_of_order_is_decided_in_this_method": false}, "notes_on_the_results": {"notes": ["Both edges belong to the majority spin.", "The remaining notes are on the crystal's structure and ground state.", "The magnetic order is undecided, since the lowest states are too close to rank with confidence.", "The gap depends on the order: in r²SCAN+rVV10 and on the same k-points, another state, with opposed spins and no net moment, has a gap that is 0.11 eV wider."]}, "run_times": {"this_property": ["Our DFT code, HSE06 single point with band energies (6 atoms, 32 k-points, bands at 2 k-points, spin-polarised): 54 s on 16 vCPUs (Intel Xeon)."]}}